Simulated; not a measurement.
{"formula": "Li2BaPH", "space_group": "Cmcm", "property": "spin–orbit splittings at the band edges", "method": {"name": "r²SCAN with spin–orbit coupling", "program": "dft", "known_error": "In our tests on 11 semiconductors with no atom heavier than tellurium, r²SCAN's split-off energies were typically 5% under the measured ones (in Carrier and Wei, arXiv:cond-mat/0403409), while its gaps are usually too narrow, and its spin splittings have had only one test against measurement (Sakano et al., arXiv:1205.3005)."}, "notes": ["The bands, and so the gap, were made self-consistent with spin–orbit coupling, with no atom moved.", "The crystal has an inversion, which with time reversal keeps every level twofold, so no band's spins are split.", "Coordinates of k are in the reciprocal axes of the conventional cell.", "The remaining notes are on the crystal's structure and ground state.", "The gap in r²SCAN is typically 20 to 30% too narrow, by our tests."], "values": {"r²SCAN_gap_without_the_coupling_eV": 1.64, "r²SCAN_gap_with_the_coupling_eV": 1.64, "valence_top_at": "zone-boundary point k = (0, 1, 0)", "conduction_bottom_at": "zone-boundary point k = (0, 1, 0)", "valence_spin_splitting_meV": 0, "valence_spin_splitting_coefficient_α_eV_Å": 0, "conduction_spin_splitting_meV": 0, "conduction_spin_splitting_coefficient_α_eV_Å": 0}, "structure": {"cell": {"a": 4.284, "b": 11.548, "c": 7.193}, "sites": [["Li", "8f", 0, 0.1716, 0.0644], ["Ba", "4c", 0, 0.4346, 0.25], ["P", "4c", 0, 0.7141, 0.25], ["H", "4a", 0, 0, 0]], "relaxed_in": "r²SCAN", "starting_structure": "a calculated one from the Alexandria database"}, "ground_state": {"method": "r²SCAN", "program": "dft", "energy_above_hull_meV_per_atom": 0, "magnetic_order": "none"}, "notes_on_the_results": {"notes": ["Without the coupling, neither edge is a threefold level that lies clear of the other bands, so no split-off energy is given."]}, "run_times": {"this_property": ["r²SCAN+SOC single point with band energies (10 atoms, 48 k-points, with a search for the band edges over many further k-points): 10 s on 16 vCPUs (Intel Xeon)."]}}